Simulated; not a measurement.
{"material": "Pnma LaLuO₃(100) on Fm-3m Au(110)", "what": "A dielectric film's permittivity, and the inverse capacitance of its ideal interface, calculated in r²SCAN+rVV10", "check_against_measurements": "The interface capacitance from this method failed its check against measurements, so it is only an ideal, abrupt interface's and shouldn't be taken for a real device's. On six measured capacitors it did worse than guessing, being about 60 m²/F too low for two of amorphous Al₂O₃, for which sapphire stood in, and from 7 too low to 9 too high for the others. The permittivities were far better than guessing, but also missed the bars that were set beforehand: the static one through a few crystals with soft modes, and the electronic one narrowly.", "cell": {"method": "Both lattices are from r²SCAN+rVV10 in VASP, and the electrode is strained to fit the film. This is the pair's smallest fit, whose faces needn't be those that would grow. The learned potential PET-MAD, with D3's dispersion, relaxed 32 placings and chose the endings and how the two lie. r²SCAN+rVV10 in our DFT code then relaxed the stack to 0.01 eV/Å, within any symmetry that it nearly had, and with the electrode's last 3 Å held where that potential left it. The DFT runs have no spin. It wasn't searched for unstable modes, and nothing tests whether the two would react.", "film": {"bulk_lattice_lengths_A": [5.956, 8.295, 5.778], "atoms": 90, "thickness_between_outer_atoms_A": 25.7, "plane_at_the_interface_before_relaxing": "2 O"}, "electrode": {"bulk_lattice_lengths_A": [4.112, 4.112, 4.112], "atoms": 28, "thickness_between_outer_atoms_A": 8.5, "plane_at_the_interface_before_relaxing": "4 Au", "strain_in_the_plane": "+0.9% and −0.6%"}, "shortest_distance_across": "2.16 Å, from the electrode's Au to the film's O"}, "definitions": "The permittivity is along the film's normal. For a film of thickness t, 1/C per area is t/(ε ε₀) plus this one interface's inverse capacitance, and a capacitor's other interface adds its own. t counts from where the film would begin if all its atoms had the density of its middle, and each Å by which that plane is moved into the film adds 11.29/ε m²/F. A negative value only means that the film acts thinner than t. The added oxide thickness is the same quantity in Å of SiO₂. The electrode's imperfect screening is included. A small part of that, the Fermi level's rise within its bands, was worked out from its levels outside the program. Here t counts from 1.35 Å above the electrode's highest atom. Our DFT code's own output counts t from the input's dielectric_boundary, midway between the two sides, and lacks that small part, so it prints another value.", "with_relaxed_ions": {"method": "r²SCAN+rVV10, on 5×3 k-points with 0.15 eV of Gaussian smearing. A charged sheet over the film draws in 3×10¹² electrons per cm², and the values come from a straight line through the potential's change in the film. The ions relax in its field, at 0 K, with the film free along its normal and in shear but clamped in its plane. Constant forces cancel those that the first relaxation left.", "program": "Our DFT code (PAW, 500 eV)", "known_error": "The permittivity was a median of 4% from measurements at room temperature, on 39 crystals, but four of the five measured above 30 came out 18 to 110% too high. The inverse capacitance failed its check, and in trials on about 40 stacks a thicker film, a tighter relaxation or an electrode's finer k-mesh moved it by up to 0.8 m²/F, but for one that then fell into another structure.", "warnings": ["Some of these results are doubtful; see the notes after them."], "errors_from_the_lines_bend_and_any_leak_alone": {"permittivity": 0.4, "inverse_capacitance_m2_per_F": 0.09}, "static_permittivity": 25.5, "inverse_interface_capacitance_m2_per_F": 1.2, "added_oxide_thickness_A": 0.4, "notes_on_the_results": {"warnings": ["The gate stack's results may be inaccurate because the permittivity varies by 1.5% near the middle of the film. Use a thicker film of one material."]}}, "with_frozen_ions": {"method": "r²SCAN+rVV10, on 5×3 k-points with 0.15 eV of Gaussian smearing. A charged sheet over the film draws in 3×10¹² electrons per cm², and the values come from a straight line through the potential's change in the film. The ions are frozen.", "program": "Our DFT code (PAW, 500 eV)", "known_error": "The permittivity was 5% too high on average, against 36 measured crystals. This inverse capacitance wasn't compared with measurements. A k-mesh twice as fine moved it by up to 0.3 m²/F on ten electrodes. VASP repeated it within 0.5 on five of the six stacks that had a value in both codes.", "errors_from_the_lines_bend_and_any_leak_alone": {"permittivity": 0.003, "inverse_capacitance_m2_per_F": 0.02}, "electronic_permittivity": 4.44, "inverse_interface_capacitance_m2_per_F": 1.2, "added_oxide_thickness_A": 0.4}, "bulk_crystal": {"method": "The dielectric response of the film's bulk crystal in r²SCAN+rVV10, along the film's normal, at 0 K and in a fixed cell", "program": "our DFT code", "known_error": "Against measurements, the electronic value was 5% too high on average (41 crystals). The static one was a median of 5% off (43), but up to 60% too high where a mode is soft, and over three times too high in rutile.", "warnings": ["Some of these results are doubtful; see the notes after them."], "pressure_at_this_lattice_GPa": 2.5, "static_permittivity": 25.0, "electronic_permittivity": 4.44, "notes_on_the_results": {"warnings": ["The static dielectric tensor may be off by 0.1% because a polar mode is soft. Rerun with .accuracy('high') and without any SCF tolerance, then compare the two tensors."]}}, "structure": {"about": "As relaxed above. The first 90 atoms are the film's.", "cell_in_the_plane_A": [[5.778, 0.0], [0.0, 8.295]], "symbols": "O O La O Lu Lu O La O O O O La O Lu Lu O La O O O O La O Lu Lu O La O O O O La O Lu Lu O La O O O O La O Lu Lu O La O O O O La O Lu Lu O La O O O O La O Lu Lu O La O O O O La O Lu Lu O La O O O O La O Lu Lu O La O O Au Au Au Au Au Au Au Au Au Au Au Au Au Au Au Au Au Au Au Au Au Au Au Au Au Au Au Au", "positions_A": "3.65 4.01 42.26; 3.65 0.14 42.26; 2.93 6.22 41.61; 0.57 2.08 41.78; 5.59 0.11 41.37; 5.59 4.05 41.37; 5.23 6.22 41.27; 2.81 2.08 41.27; 1.63 4.69 40.23; 1.63 7.76 40.23; 4.67 3.66 39.54; 4.67 0.49 39.54; 0.09 6.22 38.77; 2.15 2.08 38.78; 2.83 0.02 38.46; 2.83 4.13 38.46; 3.52 6.22 38.26; 5.67 2.08 38.07; 1.11 4.68 37.22; 1.11 7.77 37.22; 3.97 3.63 36.61; 3.97 0.52 36.61; 2.75 6.22 35.77; 0.65 2.08 35.71; -0.04 -0.01 35.42; -0.04 4.16 35.42; 5.03 6.22 35.13; 2.94 2.08 35.11; 1.73 4.69 34.24; 1.73 7.76 34.24; 4.62 3.63 33.59; 4.62 0.53 33.59; 0.04 6.22 32.72; 2.15 2.08 32.72; 2.85 0.00 32.42; 2.85 4.15 32.42; 3.54 6.22 32.10; 5.65 2.08 32.11; 1.08 4.67 31.24; 1.08 7.78 31.24; 3.96 3.63 30.59; 3.96 0.52 30.59; 2.77 6.22 29.71; 0.65 2.08 29.71; -0.04 0.00 29.41; -0.04 4.15 29.41; 5.04 6.22 29.11; 2.93 2.08 29.10; 1.73 4.67 28.23; 1.73 7.78 28.23; 4.62 3.63 27.58; 4.62 0.52 27.58; 0.04 6.22 26.71; 2.15 2.08 26.70; 2.85 0.00 26.40; 2.85 4.15 26.40; 3.54 6.22 26.10; 5.65 2.08 26.09; 1.08 4.67 25.22; 1.08 7.77 25.22; 3.97 3.63 24.57; 3.97 0.53 24.57; 2.76 6.22 23.70; 0.65 2.08 23.69; -0.04 0.01 23.39; -0.04 4.15 23.39; 5.04 6.22 23.09; 2.93 2.08 23.08; 1.73 4.67 22.21; 1.73 7.78 22.21; 4.59 3.63 21.58; 4.59 0.52 21.58; 0.02 6.22 20.71; 2.16 2.08 20.66; 2.85 0.01 20.38; 2.85 4.14 20.38; 3.51 6.22 20.07; 5.63 2.08 20.06; 1.02 4.62 19.26; 1.02 7.83 19.26; 4.02 3.60 18.56; 4.02 0.55 18.56; 2.88 6.22 17.68; 0.56 2.08 17.64; 0.03 8.24 17.43; 0.03 4.21 17.43; 5.11 6.22 17.25; 2.83 2.08 17.09; 2.02 4.34 16.59; 2.02 8.11 16.59; 4.59 4.15 6.00; 0.26 2.08 7.25; 4.59 4.15 8.83; 0.26 2.08 10.23; 4.60 4.14 11.66; 0.28 2.08 13.21; 4.63 4.12 14.52; 4.59 0.00 6.00; 0.26 6.22 7.25; 4.59 0.00 8.83; 0.26 6.22 10.22; 4.60 0.01 11.66; 0.25 6.22 13.16; 4.63 0.04 14.52; 1.70 4.15 6.00; 3.15 2.08 7.25; 1.70 4.15 8.83; 3.15 2.08 10.23; 1.71 4.14 11.71; 3.18 2.08 13.21; 1.73 4.20 14.46; 1.70 0.00 6.00; 3.15 6.22 7.25; 1.70 0.00 8.83; 3.14 6.22 10.22; 1.71 0.01 11.71; 3.21 6.22 13.15; 1.73 8.24 14.46"}, "run_times": ["structure search with the learned potential PET-MAD and D3 (118 atoms): 158 s on 16 vCPUs (AMD EPYC).", "r²SCAN+rVV10 relaxation of the stack in our DFT code (118 atoms): 877 s on 16 vCPUs (AMD EPYC).", "r²SCAN+rVV10 gating of the stack with frozen ions in our DFT code (118 atoms): 847 s on 16 vCPUs (AMD EPYC).", "r²SCAN+rVV10 gating of the stack with relaxed ions in our DFT code (118 atoms): 2,620 s on 32 vCPUs (AMD EPYC).", "r²SCAN+rVV10 dielectric response of the bulk crystal in our DFT code (20 atoms): 229 s on 16 vCPUs (AMD EPYC)."]}